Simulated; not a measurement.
{"series": "The ions of the primary amines RNH2, in the gas", "what_changes": "the group R", "about": "These values are gathered from the members' own records, and the series may have further members that aren't given here. A pair of members is compared in the methods that have both. The methods disagree on it if two put it in opposite orders, each by more than any stated margin, and it's otherwise too close to tell if one is within that margin. Signs are counted likewise. A percentage is null where the mean size is within the margin. Agreement between methods doesn't show that they're right.", "quantities": [{"quantity": "the vertical ionisation energy, in eV", "methods_and_checks": ["Single points in PySCF, in a triple-zeta basis with diffuse functions (quadruple zeta for CCSD(T)), on ωB97X-D3(BJ) structures, with a shared spin–orbit shift and, unless the value is vertical, zero-point energy. A member may never have been made. The check that follows covers only the members that are marked as within it. On 58 measured vertical ionisation energies of main-group molecules (all closed-shell, and mostly halides, hydrides and organics), ωB97M-V is off by a mean of 0.14 eV (1.3%), which passes the limit of 3% that was set beforehand, as do its trends."], "members": [{"member": "NH3 (ammonia)", "note": "It's within the check.", "ωB97M-V": 10.88, "PBE0-D3(BJ)": 10.77, "r²SCAN-D4": 10.7, "B2GP-PLYP-D3(BJ)": 10.81, "CCSD(T)": 10.89}, {"member": "MeNH2 (methylamine)", "note": "It's within the check.", "ωB97M-V": 9.67, "PBE0-D3(BJ)": 9.53, "r²SCAN-D4": 9.43, "B2GP-PLYP-D3(BJ)": 9.65, "CCSD(T)": 9.74}, {"member": "EtNH2 (ethylamine)", "note": "It's within the check.", "ωB97M-V": 9.49, "PBE0-D3(BJ)": 9.32, "r²SCAN-D4": 9.22, "B2GP-PLYP-D3(BJ)": 9.46, "CCSD(T)": 9.55}, {"member": "nPrNH2 (propylamine)", "note": "It's within the check.", "ωB97M-V": 9.35, "PBE0-D3(BJ)": 9.15, "r²SCAN-D4": 9.02, "B2GP-PLYP-D3(BJ)": 9.32, "CCSD(T)": 9.42}, {"member": "iPrNH2 (isopropylamine)", "note": "It's within the check.", "ωB97M-V": 9.39, "PBE0-D3(BJ)": 9.22, "r²SCAN-D4": 9.12, "B2GP-PLYP-D3(BJ)": 9.4, "CCSD(T)": 9.49}, {"member": "nBuNH2 (butylamine)", "note": "It's within the check.", "ωB97M-V": 9.29, "PBE0-D3(BJ)": 9.05, "r²SCAN-D4": 8.88, "B2GP-PLYP-D3(BJ)": 9.25, "CCSD(T)": 9.35}, {"member": "tBuNH2 (tert-butylamine)", "note": "It's within the check.", "ωB97M-V": 9.29, "PBE0-D3(BJ)": 9.1, "r²SCAN-D4": 9.0, "B2GP-PLYP-D3(BJ)": 9.27, "CCSD(T)": 9.37}, {"member": "nHexNH2 (hexylamine)", "note": "It's within the check.", "ωB97M-V": 9.36, "PBE0-D3(BJ)": 9.13, "r²SCAN-D4": 8.85, "B2GP-PLYP-D3(BJ)": 9.36, "CCSD(T)": 9.45}, {"member": "H2NCH2CH2NH2 (ethylenediamine)", "note": "It's within the check.", "ωB97M-V": 9.14, "PBE0-D3(BJ)": 8.79, "r²SCAN-D4": 8.54, "B2GP-PLYP-D3(BJ)": 9.22, "CCSD(T)": 9.29}, {"member": "aniline", "note": "It's within the check.", "ωB97M-V": 7.92, "PBE0-D3(BJ)": 7.84, "r²SCAN-D4": 7.77, "B2GP-PLYP-D3(BJ)": 7.99, "CCSD(T)": 8.04}], "agreement": {"margin": 0.05, "all methods": {"on_each_member's_sign": {"agree": 10, "disagree": 0}, "on_each_pair's_order": {"agree": 36, "disagree": 1, "too_close_to_tell": 8}}, "PBE0-D3(BJ) against ωB97M-V": {"on_each_member's_sign": {"agree": 10, "disagree": 0}, "on_each_pair's_order": {"agree": 39, "disagree": 0, "too_close_to_tell": 6}, "mean_difference": -0.188, "mean_absolute_difference_as_percent_of_the_mean_size": 2.0, "mean_absolute_difference_in_changes_between_members_as_percent_of_their_mean_size": 12.3}, "r²SCAN-D4 against ωB97M-V": {"on_each_member's_sign": {"agree": 10, "disagree": 0}, "on_each_pair's_order": {"agree": 38, "disagree": 1, "too_close_to_tell": 6}, "mean_difference": -0.325, "mean_absolute_difference_as_percent_of_the_mean_size": 3.5, "mean_absolute_difference_in_changes_between_members_as_percent_of_their_mean_size": 23.4}, "B2GP-PLYP-D3(BJ) against ωB97M-V": {"on_each_member's_sign": {"agree": 10, "disagree": 0}, "on_each_pair's_order": {"agree": 38, "disagree": 0, "too_close_to_tell": 7}, "mean_difference": -0.005, "mean_absolute_difference_as_percent_of_the_mean_size": 0.4, "mean_absolute_difference_in_changes_between_members_as_percent_of_their_mean_size": 7.6}, "CCSD(T) against ωB97M-V": {"on_each_member's_sign": {"agree": 10, "disagree": 0}, "on_each_pair's_order": {"agree": 40, "disagree": 0, "too_close_to_tell": 5}, "mean_difference": 0.081, "mean_absolute_difference_as_percent_of_the_mean_size": 0.9, "mean_absolute_difference_in_changes_between_members_as_percent_of_their_mean_size": 6.2}}}, {"quantity": "the adiabatic ionisation energy, in eV", "methods_and_checks": ["Single points in PySCF, in a triple-zeta basis with diffuse functions (quadruple zeta for CCSD(T)), on ωB97X-D3(BJ) structures, with a shared spin–orbit shift and, unless the value is vertical, zero-point energy. A member may never have been made. Each ion has the lowest form that any start reached. Other isomers weren't searched for, and may lie lower. The check that follows covers only the members that are marked as within it. On 34 measured adiabatic ionisation energies of main-group molecules (mostly small hydrides, halides and alkyls, and none of Ga, In, Sn or Zn), ωB97M-V is off by a mean of 0.16 eV (1.6%), which passes the limit of 3% that was set beforehand, as do its trends."], "members": [{"member": "NH3 (ammonia)", "note": "It's within the check.", "ωB97M-V": 10.12, "PBE0-D3(BJ)": 10.02, "r²SCAN-D4": 9.93, "B2GP-PLYP-D3(BJ)": 10.05, "CCSD(T)": 10.14}, {"member": "MeNH2 (methylamine)", "note": "It's within the check.", "ωB97M-V": 8.92, "PBE0-D3(BJ)": 8.78, "r²SCAN-D4": 8.69, "B2GP-PLYP-D3(BJ)": 8.9, "CCSD(T)": 9.01}, {"member": "EtNH2 (ethylamine)", "note": "It's within the check.", "ωB97M-V": 8.72, "PBE0-D3(BJ)": 8.58, "r²SCAN-D4": 8.48, "B2GP-PLYP-D3(BJ)": 8.73, "CCSD(T)": 8.84}, {"member": "nPrNH2 (propylamine)", "note": "It's within the check.", "ωB97M-V": 8.63, "PBE0-D3(BJ)": 8.46, "r²SCAN-D4": 8.34, "B2GP-PLYP-D3(BJ)": 8.61, "CCSD(T)": 8.73}, {"member": "iPrNH2 (isopropylamine)", "note": "It's within the check.", "ωB97M-V": 8.62, "PBE0-D3(BJ)": 8.46, "r²SCAN-D4": 8.37, "B2GP-PLYP-D3(BJ)": 8.63, "CCSD(T)": 8.75}, {"member": "nBuNH2 (butylamine)", "note": "It's within the check.", "ωB97M-V": 8.55, "PBE0-D3(BJ)": 8.35, "r²SCAN-D4": 8.21, "B2GP-PLYP-D3(BJ)": 8.56, "CCSD(T)": 8.67}, {"member": "tBuNH2 (tert-butylamine)", "note": "It's within the check.", "ωB97M-V": 8.53, "PBE0-D3(BJ)": 8.35, "r²SCAN-D4": 8.26, "B2GP-PLYP-D3(BJ)": 8.51, "CCSD(T)": 8.63}, {"member": "nHexNH2 (hexylamine)", "note": "It's within the check.", "ωB97M-V": 8.52, "PBE0-D3(BJ)": 8.28, "r²SCAN-D4": 8.08, "B2GP-PLYP-D3(BJ)": 8.48, "CCSD(T)": 8.61}, {"member": "H2NCH2CH2NH2 (ethylenediamine)", "note": "It's within the check.", "ωB97M-V": 8.02, "PBE0-D3(BJ)": 7.81, "r²SCAN-D4": 7.65, "B2GP-PLYP-D3(BJ)": 7.98, "CCSD(T)": 8.22}, {"member": "aniline", "note": "It's within the check.", "ωB97M-V": 7.58, "PBE0-D3(BJ)": 7.51, "r²SCAN-D4": 7.46, "B2GP-PLYP-D3(BJ)": 7.68, "CCSD(T)": 7.71}], "agreement": {"margin": 0.05, "all methods": {"on_each_member's_sign": {"agree": 10, "disagree": 0}, "on_each_pair's_order": {"agree": 40, "disagree": 0, "too_close_to_tell": 5}}, "PBE0-D3(BJ) against ωB97M-V": {"on_each_member's_sign": {"agree": 10, "disagree": 0}, "on_each_pair's_order": {"agree": 41, "disagree": 0, "too_close_to_tell": 4}, "mean_difference": -0.161, "mean_absolute_difference_as_percent_of_the_mean_size": 1.9, "mean_absolute_difference_in_changes_between_members_as_percent_of_their_mean_size": 8.9}, "r²SCAN-D4 against ωB97M-V": {"on_each_member's_sign": {"agree": 10, "disagree": 0}, "on_each_pair's_order": {"agree": 41, "disagree": 0, "too_close_to_tell": 4}, "mean_difference": -0.274, "mean_absolute_difference_as_percent_of_the_mean_size": 3.2, "mean_absolute_difference_in_changes_between_members_as_percent_of_their_mean_size": 15.9}, "B2GP-PLYP-D3(BJ) against ωB97M-V": {"on_each_member's_sign": {"agree": 10, "disagree": 0}, "on_each_pair's_order": {"agree": 40, "disagree": 0, "too_close_to_tell": 5}, "mean_difference": -0.008, "mean_absolute_difference_as_percent_of_the_mean_size": 0.4, "mean_absolute_difference_in_changes_between_members_as_percent_of_their_mean_size": 7.3}, "CCSD(T) against ωB97M-V": {"on_each_member's_sign": {"agree": 10, "disagree": 0}, "on_each_pair's_order": {"agree": 41, "disagree": 0, "too_close_to_tell": 4}, "mean_difference": 0.11, "mean_absolute_difference_as_percent_of_the_mean_size": 1.3, "mean_absolute_difference_in_changes_between_members_as_percent_of_their_mean_size": 7.1}}}, {"quantity": "the peak of the total cross section for ionisation by electrons, in Å²", "methods_and_checks": ["The binary-encounter-Bethe (BEB) model, on PySCF's Hartree–Fock orbitals with its threshold moved to DFT's ionisation energy, or on G₀W₀'s levels from ωB97X-D3(BJ). Both have core potentials beyond Ne. On 13 measured peak cross sections of main-group molecules (etchants, CO2 and halides of Si, Ga, Ge and Sn), BEB on Hartree–Fock's levels is off by a mean of 1.54 Å² (20.6%), and it misses the limits that were set beforehand (20% in values, 50% in their differences, and 85% of those with the right sign). On those 13, BEB on G₀W₀'s levels is off by 22.7%, and misses the limits too. On 7 more (alcohols, oxides of nitrogen and C2H2), which are too few to judge, the two are off by 12.5% and 20.6%, or 16.1% and 19.5% with a rough value for SiMe4."], "members": [{"member": "NH3 (ammonia)", "BEB on Hartree–Fock's levels": 3.08, "BEB on G₀W₀'s levels": 3.2}, {"member": "MeNH2 (methylamine)", "BEB on Hartree–Fock's levels": 5.69, "BEB on G₀W₀'s levels": 6.03}, {"member": "EtNH2 (ethylamine)", "BEB on Hartree–Fock's levels": 8.16, "BEB on G₀W₀'s levels": 8.79}, {"member": "nPrNH2 (propylamine)", "BEB on Hartree–Fock's levels": 10.7, "BEB on G₀W₀'s levels": 11.7}, {"member": "iPrNH2 (isopropylamine)", "BEB on Hartree–Fock's levels": 10.7, "BEB on G₀W₀'s levels": 11.7}, {"member": "nBuNH2 (butylamine)", "BEB on Hartree–Fock's levels": 13.2, "BEB on G₀W₀'s levels": 14.5}, {"member": "tBuNH2 (tert-butylamine)", "BEB on Hartree–Fock's levels": 13.2, "BEB on G₀W₀'s levels": 14.5}, {"member": "nHexNH2 (hexylamine)", "BEB on Hartree–Fock's levels": 18.4, "BEB on G₀W₀'s levels": 20.4}, {"member": "H2NCH2CH2NH2 (ethylenediamine)", "BEB on Hartree–Fock's levels": 10.4, "BEB on G₀W₀'s levels": 11.4}, {"member": "aniline", "BEB on Hartree–Fock's levels": 15.1, "BEB on G₀W₀'s levels": 17.0}], "agreement": {"BEB on G₀W₀'s levels against BEB on Hartree–Fock's levels": {"on_each_member's_sign": {"agree": 10, "disagree": 0}, "on_each_pair's_order": {"agree": 43, "disagree": 0, "too_close_to_tell": 2}, "mean_difference": 1.06, "mean_absolute_difference_as_percent_of_the_mean_size": 9.7, "mean_absolute_difference_in_changes_between_members_as_percent_of_their_mean_size": 13.5}}}, {"quantity": "the mean static electronic polarisability, in Å³", "methods_and_checks": ["ωB97M-V without its VV10 term, in PySCF, with all electrons in x2c-TZVPPall and diffuse functions. The polarisability is the electronic part alone, from the dipole in small static fields. The check that follows covers only the members that are marked as within it. On 16 measured polarisabilities (of hydrides, halides, three metallocenes and OsO4), ωB97M-V is off by a mean of 0.31 Å³ (3.6%), which passes the limit of 6% that was set beforehand, as do its trends."], "members": [{"member": "NH3 (ammonia)", "note": "It's within the check.", "ωB97M-V": 2.07}, {"member": "MeNH2 (methylamine)", "note": "It's within the check.", "ωB97M-V": 3.82}, {"member": "EtNH2 (ethylamine)", "note": "It's within the check.", "ωB97M-V": 5.68}, {"member": "nPrNH2 (propylamine)", "note": "It's within the check.", "ωB97M-V": 7.56}, {"member": "iPrNH2 (isopropylamine)", "note": "It's within the check.", "ωB97M-V": 7.56}, {"member": "nBuNH2 (butylamine)", "note": "It's within the check.", "ωB97M-V": 9.41}, {"member": "tBuNH2 (tert-butylamine)", "note": "It's within the check.", "ωB97M-V": 9.33}, {"member": "nHexNH2 (hexylamine)", "note": "It's within the check.", "ωB97M-V": 13.2}, {"member": "H2NCH2CH2NH2 (ethylenediamine)", "note": "It's within the check.", "ωB97M-V": 6.99}, {"member": "aniline", "note": "It's within the check.", "ωB97M-V": 12.1}]}]}